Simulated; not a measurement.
{"formula": "PbFe2(AsO4)2(OH)2", "space_group": "C2/m", "property": "magnetic ground state among collinear orders", "method": {"name": "r²SCAN+U (U = 2.5 eV on Fe)", "program": "dft", "known_error": "On oxides and halides with a U in our tests, it told rightly whether a magnet has a net moment or is an antiferromagnet in 158 of 184, missed measured ordered moments by 0.3 μB on average, and gave an order to 10 of 11 that really have none. Its competing phases and elements may have used one too. Put on one zero, their energies agreed within 0.13 meV per atom in nine of ten, but about one magnetic run in fifty ended in another state."}, "notes": ["The moments are spins alone, and a site's is that within a sphere whose radius is about 0.4 of its atom's shortest bond.", "A label such as O4 counts that element's sites, in the structure's order.", "The values with spin–orbit coupling rest on a further run, with no atom moved and the spins started along c. All the others leave it out.", "In our tests on oxides, the gap in r²SCAN with a U missed measured ones by 0.5 eV on average, and was about as often too wide as too narrow."], "caution": "Some of these results are doubtful; see the notes after them.", "structure": {"cell": {"a": 9.109, "b": 6.23, "c": 7.624, "beta": 114.01}, "sites": [["Pb", "2a", 0, 0, 0], ["Fe", "4f", 0.25, 0.25, 0.5], ["H", "4i", 0.2156, 0, 0.7383], ["As", "4i", 0.4194, 0, 0.2155], ["O", "4i", 0.1776, 0, 0.5983], ["O", "4i", 0.283, 0, 0.991], ["O", "4i", 0.3121, 0, 0.3591], ["O", "8j", 0.0353, 0.2761, 0.269]], "relaxed_in": "r²SCAN+U (U = 2.5 eV on Fe)", "starting_structure": "a measured one from the Crystallography Open Database"}, "values": {"magnetic_order": "antiferromagnetic", "kind_of_order_is_decided_in_this_method": true, "net_moment_μB_per_formula_unit": 0.0, "site_moments_μB": {"Fe": [3.99, -3.99], "O4": [0.06, -0.06]}, "with_spin_orbit": {"sizes_of_spin_moments_μB": {"Fe": 3.99}}, "without_it_on_the_same_k_points": {"sizes_of_spin_moments_μB": {"Fe": 3.99}}, "list_of_orders": [{"order": "the ground state's order (spins opposed in all of the Fe–Fe pairs at 3.11 Å, none at 4.56 Å and none at 7.14 Å)", "energy_meV_per_magnetic_atom": -28}, {"order": "spins opposed in all of the Fe–Fe pairs at 3.11 Å, none at 4.56 Å and all at 7.14 Å", "energy_meV_per_magnetic_atom": -28}, {"order": "spins opposed in all of the Fe–Fe pairs at 3.11 Å, all at 4.56 Å and all at 7.14 Å", "energy_meV_per_magnetic_atom": -25}, {"order": "spins opposed in all of the Fe–Fe pairs at 3.11 Å, all at 4.56 Å and none at 7.14 Å", "energy_meV_per_magnetic_atom": -25}, {"order": "parallel spins", "energy_meV_per_magnetic_atom": 0}]}, "ground_state": {"method": "r²SCAN+U", "program": "dft", "energy_above_hull_meV_per_atom": 6}, "notes_on_the_results": {"notes": ["By their coarse meshes of k-points, the list's energies can be several meV off.", "Spins are opposed in all of the Fe–Fe pairs at 3.12 Å. The spins form alternating (010) layers, 3.1 Å apart.", "This is the lowest state found from ten collinear starts. The list's distances and energies, per Fe, are from rougher runs with fewer k-points, on the structure relaxed from parallel spins. With the two compared states relaxed and with the full k-points, this state lies 30 meV per Fe below parallel spins. The list leaves out further states, from −15.5 up."]}}